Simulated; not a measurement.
{"formula": "Li4Al3Ge3O12I", "space_group": "P-43n", "property": "infrared spectrum", "method": {"name": "r²SCAN, from the harmonic vibrations at Γ and the Born charges", "program": "dft", "known_error": "In our tests of r²SCAN on 200 measured infrared and Raman lines of 41 crystals, half of the frequencies were within 1.6% and nine in ten within 7%, soft ones worst, but no intensity was compared with a measurement."}, "notes": ["By symmetry, the optical modes are 4A1 + 10E, seen in Raman spectra alone; 18T2, seen in both Raman and infrared spectra; and 6A2 + 17T1, seen in neither.", "Only a few kinds of bond are examined in naming a mode's motion, so it may also stretch others.", "The lines are at their harmonic, transverse frequencies. Stability away from Γ wasn't calculated. Intensities are areas, averaged over directions and for a mole of the formula as it's written. A relative one has the largest as 100, and is null where symmetry forbids the line. Only the main shares of the kinetic energy are given.", "The values leave out spin–orbit coupling.", "The remaining notes are on the crystal's structure and ground state.", "The gap in r²SCAN is typically 20 to 30% too narrow, by our tests.", "With spin–orbit coupling a gap in r²SCAN is usually too narrow, so it needn't be nearer the real one than the gap without."], "caution": "The crystal's structure or ground state is in some doubt; see the notes after the results.", "structure": {"cell": {"a": 8.725}, "sites": [["Li", "8e", 0.1897, 0.1897, 0.1897], ["Al", "6c", 0.25, 0.5, 0], ["Ge", "6d", 0.25, 0, 0.5], ["O", "24i", 0.0926, 0.3602, 0.6404], ["I", "2a", 0, 0, 0]], "relaxed_in": "r²SCAN", "starting_structure": "a calculated one from the Materials Project"}, "values": {"infrared_active_lines": 18, "strongest_line_cm-1": 822, "its_intensity_km_per_mol": 5529, "total_intensity_km_per_mol": 12492, "highest_polar_longitudinal_frequency_cm-1": 907, "lines": [{"frequency_cm-1": 54, "symmetry": "T1", "relative_intensity": null, "raman_active": false, "kinetic_energy": "I 97%"}, {"frequency_cm-1": 63, "symmetry": "T2", "relative_intensity": 0, "raman_active": true, "kinetic_energy": "I 79%"}, {"frequency_cm-1": 109, "symmetry": "T2", "relative_intensity": 0, "raman_active": true, "kinetic_energy": "Ge 46%, O 39%"}, {"frequency_cm-1": 124, "symmetry": "T1", "relative_intensity": null, "raman_active": false, "kinetic_energy": "Ge 53%, O 41%"}, {"frequency_cm-1": 132, "symmetry": "A2", "relative_intensity": null, "raman_active": false, "kinetic_energy": "Ge 64%, Al 18%, O 18%"}, {"frequency_cm-1": 149, "symmetry": "T1", "relative_intensity": null, "raman_active": false, "kinetic_energy": "O 65%, Al 18%"}, {"frequency_cm-1": 150, "symmetry": "T2", "relative_intensity": 0, "raman_active": true, "kinetic_energy": "Ge 48%, O 45%"}, {"frequency_cm-1": 151, "symmetry": "E", "relative_intensity": null, "raman_active": true, "kinetic_energy": "Ge 46%, O 43%"}, {"frequency_cm-1": 167, "symmetry": "T2", "relative_intensity": 0, "raman_active": true, "kinetic_energy": "O 61%, Al 17%"}, {"frequency_cm-1": 169, "symmetry": "T1", "relative_intensity": null, "raman_active": false, "kinetic_energy": "Ge 49%, O 41%"}, {"frequency_cm-1": 207, "symmetry": "T1", "relative_intensity": null, "raman_active": false, "kinetic_energy": "O 56%, Li 25%, Al 16%"}, {"frequency_cm-1": 231, "symmetry": "T1", "relative_intensity": null, "raman_active": false, "kinetic_energy": "O 81%"}, {"frequency_cm-1": 247, "symmetry": "A1", "relative_intensity": null, "raman_active": true, "kinetic_energy": "O 70%, Li 30%"}, {"frequency_cm-1": 248, "symmetry": "T2", "relative_intensity": 0, "raman_active": true, "kinetic_energy": "Li 58%, O 29%"}, {"frequency_cm-1": 249, "symmetry": "E", "relative_intensity": null, "raman_active": true, "kinetic_energy": "O 75%"}, {"frequency_cm-1": 266, "symmetry": "A2", "relative_intensity": null, "raman_active": false, "kinetic_energy": "O 56%, Li 33%"}, {"frequency_cm-1": 268, "symmetry": "T2", "relative_intensity": 5, "raman_active": true, "kinetic_energy": "O 60%, Li 24%"}, {"frequency_cm-1": 268, "symmetry": "T1", "relative_intensity": null, "raman_active": false, "kinetic_energy": "O 59%, Ge 16%, Li 16%"}, {"frequency_cm-1": 280, "symmetry": "T2", "relative_intensity": 10, "raman_active": true, "kinetic_energy": "O 76%"}, {"frequency_cm-1": 292, "symmetry": "T1", "relative_intensity": null, "raman_active": false, "kinetic_energy": "O 43%, Li 38%, Al 16%"}, {"frequency_cm-1": 308, "symmetry": "T1", "relative_intensity": null, "raman_active": false, "kinetic_energy": "Li 52%, O 35%"}, {"frequency_cm-1": 318, "symmetry": "T2", "relative_intensity": 4, "raman_active": true, "kinetic_energy": "O 33%, Li 33%, Al 22%"}, {"frequency_cm-1": 324, "symmetry": "E", "relative_intensity": null, "raman_active": true, "kinetic_energy": "O 56%, Li 32%"}, {"frequency_cm-1": 326, "symmetry": "A1", "relative_intensity": null, "raman_active": true, "kinetic_energy": "Li 68%, O 32%"}, {"frequency_cm-1": 341, "symmetry": "E", "relative_intensity": null, "raman_active": true, "kinetic_energy": "Li 54%, O 36%"}, {"frequency_cm-1": 354, "symmetry": "T2", "relative_intensity": 4, "raman_active": true, "kinetic_energy": "O 32%, Al 27%, Li 26%"}, {"frequency_cm-1": 363, "symmetry": "T2", "relative_intensity": 29, "raman_active": true, "kinetic_energy": "O 40%, Li 29%, Ge 18%"}, {"frequency_cm-1": 381, "symmetry": "A2", "relative_intensity": null, "raman_active": false, "kinetic_energy": "Li 66%, O 23%"}, {"frequency_cm-1": 394, "symmetry": "E", "relative_intensity": null, "raman_active": true, "kinetic_energy": "Li 70%, O 23%"}, {"frequency_cm-1": 410, "symmetry": "T2", "relative_intensity": 4, "raman_active": true, "kinetic_energy": "Li 45%, O 26%, Al 25%"}, {"frequency_cm-1": 414, "symmetry": "T1", "relative_intensity": null, "raman_active": false, "kinetic_energy": "Li 77%"}, {"frequency_cm-1": 424, "symmetry": "T2", "relative_intensity": 17, "raman_active": true, "kinetic_energy": "Li 62%, O 22%"}, {"frequency_cm-1": 432, "symmetry": "T1", "relative_intensity": null, "raman_active": false, "kinetic_energy": "Li 65%, O 25%"}, {"frequency_cm-1": 470, "symmetry": "E", "relative_intensity": null, "raman_active": true, "kinetic_energy": "O 48%, Li 28%, Al 18%"}, {"frequency_cm-1": 470, "symmetry": "A2", "relative_intensity": null, "raman_active": false, "kinetic_energy": "O 70%, Al 19%"}, {"frequency_cm-1": 521, "symmetry": "A1", "relative_intensity": null, "raman_active": true, "kinetic_energy": "O 97%"}, {"frequency_cm-1": 536, "symmetry": "T1", "relative_intensity": null, "raman_active": false, "kinetic_energy": "O 80%, Ge 16%"}, {"frequency_cm-1": 540, "symmetry": "E", "relative_intensity": null, "raman_active": true, "kinetic_energy": "O 83%"}, {"frequency_cm-1": 589, "symmetry": "E", "relative_intensity": null, "raman_active": true, "kinetic_energy": "O 66%, Al 27%"}, {"frequency_cm-1": 608, "symmetry": "T1", "relative_intensity": null, "raman_active": false, "kinetic_energy": "O 60%, Al 37%"}, {"frequency_cm-1": 618, "symmetry": "T2", "relative_intensity": 0, "raman_active": true, "kinetic_energy": "O 55%, Al 29%, Ge 16%"}, {"frequency_cm-1": 649, "symmetry": "T2", "relative_intensity": 32, "raman_active": true, "kinetic_energy": "O 48%, Al 37%"}, {"frequency_cm-1": 652, "symmetry": "A2", "relative_intensity": null, "raman_active": false, "kinetic_energy": "O 54%, Al 31%"}, {"frequency_cm-1": 674, "symmetry": "T2", "relative_intensity": 14, "raman_active": true, "kinetic_energy": "O 53%, Al 33%"}, {"frequency_cm-1": 675, "symmetry": "T1", "relative_intensity": null, "raman_active": false, "kinetic_energy": "O 53%, Al 32%"}, {"frequency_cm-1": 796, "symmetry": "A2", "relative_intensity": null, "raman_active": false, "kinetic_energy": "O 79%", "motion": "stretches Ge–O and Al–O"}, {"frequency_cm-1": 816, "symmetry": "T2", "relative_intensity": 7, "raman_active": true, "kinetic_energy": "O 80%", "motion": "stretches Al–O and Ge–O"}, {"frequency_cm-1": 822, "symmetry": "T2", "relative_intensity": 100, "raman_active": true, "kinetic_energy": "O 81%", "motion": "stretches Al–O and Ge–O"}, {"frequency_cm-1": 835, "symmetry": "T1", "relative_intensity": null, "raman_active": false, "kinetic_energy": "O 81%", "motion": "stretches Al–O and Ge–O"}, {"frequency_cm-1": 836, "symmetry": "T2", "relative_intensity": 0, "raman_active": true, "kinetic_energy": "O 81%", "motion": "stretches Al–O and Ge–O"}, {"frequency_cm-1": 861, "symmetry": "A1", "relative_intensity": null, "raman_active": true, "kinetic_energy": "O 100%", "motion": "stretches Ge–O and Al–O"}, {"frequency_cm-1": 870, "symmetry": "E", "relative_intensity": null, "raman_active": true, "kinetic_energy": "O 91%", "motion": "stretches Ge–O"}, {"frequency_cm-1": 880, "symmetry": "T1", "relative_intensity": null, "raman_active": false, "kinetic_energy": "O 88%", "motion": "stretches Ge–O"}, {"frequency_cm-1": 909, "symmetry": "E", "relative_intensity": null, "raman_active": true, "kinetic_energy": "O 79%, Al 18%", "motion": "stretches Al–O and Ge–O"}, {"frequency_cm-1": 919, "symmetry": "T1", "relative_intensity": null, "raman_active": false, "kinetic_energy": "O 80%, Al 19%", "motion": "stretches Al–O and Ge–O"}]}, "ground_state": {"method": "r²SCAN", "program": "dft", "energy_above_hull_meV_per_atom": 0, "magnetic_order": "none"}, "notes_on_the_results": {"notes": ["The Born charges, as means over directions and each element's atoms, are 1.08 for Li, 2.64 for Al, 3.11 for Ge, −1.72 for O and −0.95 for I. A line's dipole needn't follow from the mean Born charges, since their principal values run from −2.41 to −1.22 for O. A flat surface's strongest phonon polariton, at which the permittivity is −1, lies at 881 cm⁻¹.", "The remaining notes are on the crystal's structure and ground state.", "The competing phase LiI in space group P6_3mc has its ions in tetrahedra, and isn't the usual form, which is rock salt.", "The ground state's band edges weren't searched for again with spin–orbit coupling, so its gap with that may be too wide."]}, "run_times": {"this_property": ["r²SCAN DFPT Γ-point phonons, permittivity and Born charges with their ground state (46 atoms, 3×3×3 k-mesh, further k-points of its own for the field's response): 2.1 min on 16 vCPUs (Intel Xeon)."]}}